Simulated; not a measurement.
{"formula": "SrNiRhGe2", "space_group": "P4/nmm", "property": "relaxed structure and formation energy", "method": {"name": "r²SCAN", "program": "dft", "known_error": "On alloys and other crystals with few anions or none in our tests, it missed measured formation enthalpies by 0.05 eV per atom and volumes by 1.5% on average. Its competing phases and elements may have used any of our builds. Put on one zero, their energies agreed within 0.13 meV per atom in nine of ten, but about one magnetic run in fifty ended in another state."}, "notes": ["A learned potential took the relaxation's first steps, and DFT finished it. No distortion of lower symmetry was looked for, except any that an order of spins or orbitals brings, so the crystal may be unstable against one.", "The hull is built from a list of measured and predicted phases of these elements, in the same method. Most of those were relaxed by a learned potential and then loosely by DFT, which in a few left the potential's cell as it was.", "In our tests the cohesive energies of 22 transition metals missed by 0.4 eV per atom on average, and a compound carries its elements' errors in proportion.", "The states at the Fermi level are averaged over about 0.1 eV.", "A label such as Ge1 counts that element's sites, in the structure's order.", "The formation energy is relative to fcc Sr (ferromagnetic in r²SCAN, unlike the real metal; the moments lower that metal by about 8 meV per Sr atom), ferromagnetic fcc Ni, fcc Rh and diamond Ge.", "Our list of phases has no other structure of this formula, so none was compared."], "values": {"formation_energy_eV_per_atom": -0.658, "energy_above_hull_meV_per_atom": 27, "cohesive_energy_eV_per_atom": 4.59, "band_gap_eV": 0.0, "states_at_fermi_level_per_eV_per_atom": 0.41, "unenhanced_sommerfeld_coefficient_mJ_per_K2_per_mol_of_atoms": 0.97, "density_g_per_cm3": 7.34, "volume_Å3_per_atom": 17.84, "magnetic_order": "none", "dimensions_of_bonding": 3, "is_polar": false, "nearest_neighbours_Å": {"Ni–Ge": 2.42, "Rh–Ge": 2.48, "Sr–Ni": 3.23}, "neighbours": {"Sr": "4 Ni at 3.23 Å, 8 Ge (4 at 3.23 and 4 at 3.24 Å) and 4 Rh at 3.33 Å", "Rh": "4 Ge at 2.48 Å, 4 Rh at 2.97 Å and 4 Sr at 3.33 Å", "Ni": "5 Ge (4 at 2.42 and 1 at 2.53 Å) and 4 Sr at 3.23 Å", "Ge1": "4 Ni at 2.42 Å, 4 Ge at 2.97 Å and 4 Sr at 3.23 Å", "Ge2": "4 Rh at 2.48 Å, 1 Ni at 2.53 Å and 4 Sr at 3.24 Å"}, "shortest_distances_of_other_pairs_Å": {"Ni–Ni": 3.83}, "lowest_mixture_of_other_formulas": [{"formula": "SrNi2Ge2", "space_group": "I4/mmm", "share_of_atoms": 0.5, "formation_energy_eV_per_atom": -0.521, "structure_is_from": "the Materials Project"}, {"formula": "SrRh2Ge2", "space_group": "I4/mmm", "share_of_atoms": 0.5, "formation_energy_eV_per_atom": -0.85, "structure_is_from": "the Materials Project"}], "energy_above_that_mixture_meV_per_atom": 27}, "structure": {"origin_choice": 2, "cell": {"a": 4.206, "c": 10.087}, "sites": [["Sr", "2c", 0.25, 0.25, 0.2565], ["Rh", "2a", 0.75, 0.25, 0], ["Ni", "2c", 0.25, 0.25, 0.6197], ["Ge", "2b", 0.75, 0.25, 0.5], ["Ge", "2c", 0.25, 0.25, 0.8703]], "relaxed_in": "r²SCAN", "before_relaxation": {"source": "a guess, made by putting other elements into a known structure and scaling its cell", "space_group": "P4/nmm", "origin_choice": 2, "cell": {"a": 4.225, "c": 10.314}, "sites": [["Sr", "2c", 0.25, 0.25, 0.2444], ["Rh", "2a", 0.75, 0.25, 0], ["Ni", "2c", 0.25, 0.25, 0.6356], ["Ge", "2b", 0.75, 0.25, 0.5], ["Ge", "2c", 0.25, 0.25, 0.8773]]}}, "notes_on_the_results": {"notes": ["No lower state came from starting with parallel or opposed spins."]}, "run_times": {"relaxation_and_ground_state": ["The learned potential PET-OMat, first guess at the structure, which DFT may not use (10 atoms): 10 s on 4 vCPUs (AMD EPYC).", "r²SCAN single point, 8 runs (10 atoms): from 13 s (196 k-points, light settings) to 35 s (196 k-points, spin-polarised, light settings) on 4 vCPUs (Intel Xeon), summing to 3.0 min.", "r²SCAN single point, 4 runs (20 atoms, spin-polarised, light settings): from 16 s (98 k-points) to 48 s (108 k-points) on 16 vCPUs (Intel Xeon), summing to 1.8 min.", "r²SCAN relaxation (10 atoms, 200 k-points, 5 steps): 33 s on 4 vCPUs (Intel Xeon).", "r²SCAN single point with band energies (10 atoms, 256 k-points, bands at 126 k-points): 16 s on 16 vCPUs (Intel Xeon).", "Together these used 48 vCPU-minutes."]}}